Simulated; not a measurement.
{"material": "amorphous Hf₅₁Al₄₉ oxynitride with 14% N", "nominal_atomic_percent": {"Al": 18.56, "Hf": 19.32, "N": 8.7, "O": 53.43}, "how_its_cells_were_made": "The learned potential PET-MAD-S 1.6 cooled 6 melts of about 102 atoms (starting temperature 4100 to 4400 K) at 90 to 97 K/ps, with its pressure corrected to DFT's, to 45% of their starting temperature, and then to 300 K in a few ps. VASP, in r²SCAN+rVV10 without spin, then relaxed each glass's atoms and volume at 0 K. Springs kept the hot anions from pairing. So fast a quench leaves more disorder than a real glass has, and the composition may really crystallise or unmix.", "cell": "Number 3 of 6. One cell's values scatter about the glass's.", "atoms_in_the_cell": {"Al": 19, "Hf": 20, "N": 9, "O": 55}, "structure": {"method": "A learned potential's quench, last relaxed in r²SCAN+rVV10 by our DFT code.", "cubic_cell_side_angstrom": 10.646, "positions_angstrom": {"Al": [[8.39, 8.49, 6.05], [3.84, 5.41, 10.08], [3.43, 0.11, 0.54], [4.05, 8.28, 10.58], [7.88, 10.63, 7.84], [1.16, 9.74, 7.34], [7.13, 9.46, 0.09], [4.04, 9.02, 3.14], [8.58, 2.77, 7.68], [0.65, 5.51, 3.49], [4.58, 3.36, 7.63], [9.42, 6.95, 1.37], [10.44, 2.9, 4.78], [5.18, 0.19, 8.84], [2.51, 4.86, 5.93], [1.8, 7.49, 1.72], [2.17, 1.79, 6.73], [8.29, 1.41, 10.21], [2.48, 0.94, 4.15]], "Hf": [[5.85, 7.75, 8.3], [5.61, 2.92, 10.39], [3.09, 3.92, 2.41], [0.05, 9.07, 3.76], [5.53, 6.83, 4.95], [5.97, 6.39, 1.68], [0.18, 9.54, 0.02], [9.16, 7.61, 8.8], [8.39, 3.55, 1.96], [0.63, 4.82, 0.39], [8.18, 4.88, 9.78], [5.11, 10.38, 5.63], [6.03, 3.86, 4.39], [5.94, 1.24, 2.39], [8.18, 0.97, 5.05], [0.65, 1.54, 1.78], [8.85, 5.22, 5.94], [1.89, 7.2, 8.64], [2.31, 7.69, 5.44], [7.48, 8.98, 3.3]], "N": [[7.24, 5.48, 4.74], [0.05, 8.29, 1.74], [8.93, 2.73, 5.87], [6.92, 0.18, 9.51], [0.3, 8.71, 8.69], [7.05, 4.83, 0.89], [1.73, 5.66, 1.91], [7.21, 2.13, 0.98], [9.82, 6.23, 10.24]], "O": [[1.53, 3.13, 0.9], [4.05, 0.1, 3.57], [4.89, 4.47, 8.96], [8.98, 10.2, 6.31], [2.08, 5.36, 9.68], [5.48, 3.42, 6.17], [4.17, 4.08, 0.66], [3.44, 0.92, 5.81], [5.57, 8.0, 3.07], [9.79, 0.67, 0.48], [5.17, 9.6, 7.52], [1.69, 0.22, 0.55], [7.8, 7.46, 1.89], [2.1, 4.48, 4.23], [3.97, 7.11, 9.04], [4.74, 1.91, 8.66], [0.69, 7.05, 4.35], [4.61, 1.38, 0.78], [7.37, 6.52, 9.03], [9.49, 3.52, 0.24], [8.79, 8.88, 10.38], [7.69, 8.8, 7.83], [10.35, 4.67, 4.79], [7.35, 3.06, 9.08], [6.85, 10.11, 1.69], [2.38, 2.12, 2.86], [5.93, 8.19, 10.44], [9.04, 4.48, 7.86], [6.77, 0.77, 6.58], [1.63, 6.12, 6.87], [1.48, 0.71, 7.83], [1.0, 9.37, 5.58], [3.93, 9.96, 9.7], [4.8, 2.85, 3.11], [1.1, 0.12, 3.25], [4.22, 6.62, 0.77], [2.11, 8.07, 0.02], [9.18, 7.04, 6.77], [9.03, 10.44, 3.57], [9.81, 5.38, 2.23], [3.69, 6.09, 5.46], [2.5, 8.19, 3.23], [6.75, 8.6, 5.29], [10.03, 2.6, 3.05], [2.54, 8.55, 7.31], [8.99, 8.11, 4.37], [7.33, 2.52, 3.58], [5.05, 5.4, 3.26], [5.84, 6.55, 6.86], [3.96, 9.33, 1.41], [4.16, 8.64, 5.05], [9.03, 1.27, 8.5], [6.48, 0.16, 4.11], [1.19, 1.97, 5.27], [2.87, 3.45, 7.0]]}}, "density": {"method": "The volume that VASP's r²SCAN+rVV10 gave after the learned potential's quench.", "known_error": "It was 4% from the measured density (root mean square) in 45 oxide glasses and dense films.", "g_per_cm3": 7.0}, "thermal_conductivity": {"method": "Calculated by the harmonic theory of Allen and Feldman, in r²SCAN+rVV10 without spin, by our plane-wave PAW DFT code. That relaxed the cell's atoms again at its volume, to 0.003 eV/Å, and found its force constants by perturbation theory, at 500 eV and Γ. They were interpolated to 4×4×4 wavevectors, with the long-ranged forces of the Born charges. A mode's diffusivity sums its couplings to the others by the heat flux, and we gave that sum's delta function a Gaussian's standard deviation of 1.3 meV, which is four spacings of the lower half of the modes. The modes have Bose–Einstein statistics, and the structure is frozen at every temperature. Anharmonicity, the long free paths of sound waves, any electrons' heat and a film's interfaces are left out.", "known_error": "It usually reads low, and it failed its check on films. For about 55 bulk oxide glasses at room temperature, it gave a median 0.8 of the measured value, and 0.65 to 1.1 for eight in ten. About a quarter of those were measured as diffusivities, which we multiplied by our own heat capacities. For 19 oxide and nitride films the median was 0.8 too, but that range was 0.5 to 1.6, and it predicted the changes between one laboratory's films no better than assuming none. In–Zn and In–Ga–Zn oxides read 0.45 to 0.75, and no oxide of Hf or Zr could be checked. Other temperatures are nearly unchecked, and the cold values can be much lower still, as Si₃N₄'s was at 100 K.", "at_300_k_w_per_m_k": 0.867, "along_x_y_and_z_at_300_k_w_per_m_k": [0.784, 0.936, 0.881], "by_temperature_w_per_m_k": {"100 K": 0.361, "150 K": 0.534, "200 K": 0.676, "250 K": 0.786, "300 K": 0.867, "400 K": 0.972, "500 K": 1.03, "600 K": 1.07}}, "dielectric_response": {"method": "Perturbation theory in r²SCAN+rVV10 by our DFT code, on a shifted 2×2×2 mesh, with the ions' part from the harmonic modes at Γ. One soft mode can dominate that part in a cell.", "known_error": "These weren't themselves checked against measurements. In 356 oxide cells both constants were a median 2% above those of a method in VASP, whose static constant erred by about 25% against measured oxides. That one was 1.6 to 1.8 times too high for five of nine films with much La or Zr, and only 0.4 to 0.6 of the four highest measured constants, those of Nb₂O₅, SrTa₂O₆, LaLuO₃ and a bismuth borate.", "electronic_dielectric_constant": 4.01, "static_dielectric_constant": 13.9, "mean_born_charges_e": {"Al": 2.9, "Hf": 4.7, "N": -2.74, "O": -2.26}}, "run_times": ["r²SCAN+rVV10 relaxation, perturbation theory with a field and Allen–Feldman sums in our DFT code (103 atoms): 642 s on 16 vCPUs (AMD EPYC)."]}